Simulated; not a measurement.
{"formula": "BaEu2F8", "space_group": "C2/m", "property": "Mössbauer parameters", "of": {"nucleus": "151Eu"}, "method": {"name": "r²SCAN", "program": "dft", "known_error": "In our tests its isomer shifts missed 26 measured ones by 1.3 mm/s on average, of a range of 14."}, "notes": ["The parameters are for atoms at rest. Velocities are for the γ ray of 21.54 keV. The coupling is eQVzz, for the ground level's tabulated quadrupole moment Q of +903 mb (Stone, IAEA, INDC(NDS)-0833, 2021).", "The isomer shift is against EuF₃, from the density at the nucleus by a straight line that is fitted to the measured shifts of 26 sites. It spreads the shifts of Eu(II) about half as widely again as they are measured. For Eu(III) it has held only in oxides and a fluoride. Beside Cl and Br, r²SCAN left that ion partly divalent, and its shift 4 mm/s too low. We haven't compared this nucleus's calculated couplings with measured ones.", "Spin–orbit coupling is left out, which can move the gradients at and beside Eu. In our tests it moved some heavy elements' by next to nothing, and Bi's in Bi₂Se₃ by over half.", "The gradients are those of the magnetic state, whose order, uneven filling of the orbitals or slight distortion can give a site a gradient or an asymmetry that the structure's symmetry forbids.", "The line was fitted to shifts from −13.6 to +0.8 mm/s, so one outside that range may be further off.", "The remaining notes are on the crystal's structure and ground state.", "r²SCAN puts Eu's filled 4f levels too high, which narrows the gap of a compound of divalent Eu or closes it, and its volume can be 5% too small. It also binds trivalent Eu too weakly, by about 0.6 eV for each Eu atom beyond its usual error, in our test against measurement.", "Beside the open 4f shell of trivalent Ce, Eu or Yb, the gap in r²SCAN usually opens at the 4f levels, and was 4 to 8 times too narrow in our tests on five oxides.", "r²SCAN can choose the wrong magnetic order, or give one to a crystal that really has none."], "caution": "The crystal's structure or ground state is in some doubt; see the notes after the results.", "structure": {"cell": {"a": 7.095, "b": 10.665, "c": 4.341, "beta": 100.24}, "sites": [["Ba", "2a", 0, 0, 0], ["Eu", "4h", 0, 0.3238, 0.5], ["F", "4g", 0, 0.2554, 0], ["F", "4i", 0.3844, 0, 0.2185], ["F", "8j", 0.1869, 0.1386, 0.5683]], "relaxed_in": "r²SCAN", "starting_structure": "a calculated one, made by putting other elements into a structure from the Materials Project or the Crystallography Open Database and relaxing it with the learned potential PET-OMat"}, "values": {"sites": {"Eu": {"isomer_shift_mm_per_s": 2.0, "quadrupole_coupling_mm_per_s": null}}}, "ground_state": {"method": "r²SCAN", "program": "dft", "energy_above_hull_meV_per_atom": 0, "magnetic_order": "antiferromagnetic", "kind_of_order_is_decided_in_this_method": false}, "notes_on_the_results": {"notes": ["At Eu the calculation gives a quadrupole coupling eQVzz of +11.02 mm/s, from Vzz = +8.77 at 65° to its shortest bond (to F) and η = 0.01, with Vzz in 10²¹ V/m².", "No quadrupole coupling is given as a value, since the f shell isn't half full, and this calculation can't be relied on for which of its orbitals are filled.", "No hyperfine field is given, since in our tests at Eu and Gd its contact part was 3 to 8 times the whole measured field.", "The remaining notes are on the crystal's structure and ground state.", "Its Eu has a moment of about 6 μB, which marks it as trivalent, or nearly so. The real trivalent ion has no moment in its ground state, since its orbital moment, which is left out here, cancels its spin. r²SCAN also puts its one empty majority-spin 4f level at or just above the Fermi level, which closes any real gap or makes it far too narrow.", "The magnetic order is undecided, since the lowest states are too close to rank with confidence.", "The gap depends on the order: in r²SCAN and on the same k-points, another state, with a net moment of 12.0 μB per formula unit, has a gap that is 0.07 eV narrower."]}, "run_times": {"this_property": ["r²SCAN single point with electric field gradients (11 atoms, 288 k-points, spin-polarised): 83 s on 16 vCPUs (Intel Xeon)."]}}